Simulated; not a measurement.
{"formula": "BaCaMgBi2", "space_group": "Cmc2_1", "property": "Seebeck coefficient against doping and temperature", "of": {"carriers": "electrons"}, "method": {"name": "Boltzmann equation at a constant relaxation time, on HSE06's bands with spin–orbit coupling, as our own script fitted them to its levels and r²SCAN's", "program": "The DFT code and BoltzTraP2 26.3.1", "known_error": "In our tests on five undoped semimetals at 300 K, it had the wrong sign in two, and missed the measured coefficients by 8 to 79 μV/K, while it gave another, Fe₂VAl, a false gap of about 1 eV. In later tests with the DFT code on ScAs and WSi₂, whose bands overlap by over 1 eV, it had the right signs, and missed their small coefficients by up to 7 μV/K. In our tests on 16 doped crystals with gaps under 1 eV in r²SCAN, it missed 66 measured coefficients by 20 μV/K in the median, and nine in ten by under 70. Our checks add no k-points between the lines that a note describes, so a value can occasionally be off by several times what they show, above all where many bands cross near an edge, as in a supercell."}, "notes": ["Each mass is that of one parabolic band with as many electrons and the same conductivity or Seebeck coefficient. Those are of the electrons alone, and count the undoped crystal's own among them.", "The values without an axis are for grains of all orientations side by side.", "While one sign of carrier conducts, the coefficient depends on how the relaxation time changes with energy, and not on its length. The second set of values has scattering in proportion to the density of states, which in doped crystals missed measurements by more, nearly always falling short, and sometimes had the wrong sign.", "Doping only moves the Fermi level in the static crystal's bands, which is crude at 10²¹ per cm³. Phonon drag and polarons are left out, and whether the crystal can be so doped or so heated isn't calculated.", "The remaining notes are on the crystal's structure and ground state.", "Without spin–orbit coupling, the gap in r²SCAN+rVV10 of a compound of Pb, Bi or Po can be far wider than the real one, as it is in PbTe and Bi₂Te₃.", "With spin–orbit coupling a gap in r²SCAN+rVV10 is usually too narrow, so it needn't be nearer the real one than the gap without."], "caution": "Some of these results are doubtful; see the notes after them.", "structure": {"cell": {"a": 4.859, "b": 18.966, "c": 7.509}, "sites": [["Ba", "4a", 0, 0.1978, 0], ["Ca", "4a", 0, 0.0195, 0.2917], ["Mg", "4a", 0, 0.4067, 0.1185], ["Bi", "4a", 0, 0.1655, 0.5151], ["Bi", "4a", 0, 0.4406, 0.5102]], "relaxed_in": "r²SCAN+rVV10", "starting_structure": "a calculated one from the Open Quantum Materials Database"}, "values": {"net_doping_per_cm3": [1e+18, 1e+19, 1e+20, 1e+21], "seebeck_coefficient_microvolt_per_K": {"300 K": [-228, -183, -54, null], "600 K": [-26, -188, -105, null], "900 K": [-20, -100, -147, null]}, "seebeck_coefficient_with_scattering_by_density_of_states_microvolt_per_K": {"300 K": [null, -137, -28, null], "600 K": [69, -70, -54, null], "900 K": [39, -1, -68, null]}, "seebeck_coefficient_by_axis_microvolt_per_K": {"a": {"300 K": [-332, -184, -55, null], "600 K": [-216, -242, -105, null], "900 K": [-174, -212, -150, null]}, "b": {"300 K": [null, -184, -54, null], "600 K": [51, -153, -100, null], "900 K": [69, -18, -137, null]}, "c": {"300 K": [22, -175, -52, null], "600 K": [162, -32, -106, null], "900 K": [137, 81, -145, null]}}, "conductivity_over_relaxation_time_1e18_per_ohm_m_s": {"300 K": [0.13, 0.98, 8.8, null], "600 K": [0.74, 1.1, 8.3, null], "900 K": [1.9, 2.0, 7.7, null]}, "conductivity_over_relaxation_time_by_axis_1e18_per_ohm_m_s": {"a": {"300 K": [0.25, 2.1, 19, null], "600 K": [1.0, 2.3, 18, null], "900 K": [2.6, 3.4, 17, null]}, "b": {"300 K": [0.053, 0.36, 3.4, null], "600 K": [0.35, 0.45, 3.1, null], "900 K": [0.93, 0.91, 2.8, null]}, "c": {"300 K": [0.095, 0.43, 3.7, null], "600 K": [0.87, 0.69, 3.5, null], "900 K": [2.0, 1.7, 3.5, null]}}, "undoped_seebeck_coefficient_microvolt_per_K": {"300 K": 59, "600 K": 7, "900 K": -10}, "undoped_seebeck_coefficient_with_scattering_by_density_of_states_microvolt_per_K": {"300 K": 181, "600 K": 82, "900 K": 42}, "undoped_seebeck_coefficient_by_axis_microvolt_per_K": {"a": {"300 K": -246, "600 K": -195, "900 K": -168}, "b": {"300 K": null, "600 K": 82, "900 K": 78}, "c": {"300 K": 255, "600 K": 174, "900 K": 141}}, "undoped_conductivity_over_relaxation_time_1e18_per_ohm_m_s": {"300 K": 0.1, "600 K": 0.75, "900 K": 1.9}, "undoped_conductivity_over_relaxation_time_by_axis_1e18_per_ohm_m_s": {"a": {"300 K": 0.11, "600 K": 0.92, "900 K": 2.5}, "b": {"300 K": null, "600 K": 0.37, "900 K": 0.95}, "c": {"300 K": 0.15, "600 K": 0.95, "900 K": 2.1}}, "undoped_carriers_of_each_sign_per_cm3": {"300 K": 3.8e+17, "600 K": 3.4e+18, "900 K": 1e+19}, "fermi_level_above_the_conduction_band_bottom_eV": {"300 K": [-0.04, 0.03, 0.19, null], "600 K": [-0.08, -0.02, 0.17, null], "900 K": [-0.09, -0.05, 0.14, null]}, "conductivity_mass_in_electron_masses": {"300 K": [0.29, 0.29, 0.32, null], "600 K": [0.3, 0.31, 0.34, null], "900 K": [0.34, 0.34, 0.37, null]}, "seebeck_mass_in_electron_masses": {"300 K": [0.39, 0.39, 0.4, null], "600 K": [0.4, 0.4, 0.41, null], "900 K": [0.42, 0.42, 0.45, null]}, "highest_power_factor_over_relaxation_time_1e10_W_per_m_K2_s": {"300 K": 3.5, "600 K": 10, "900 K": 21}, "doping_at_that_power_factor_per_cm3": {"300 K": 2e+19, "600 K": 7e+20, "900 K": 8e+20}, "seebeck_coefficient_at_that_power_factor_microvolt_per_K": {"300 K": -128, "600 K": -54, "900 K": -77}, "with_a_coefficient_of_at_least_100_microvolt_per_K": {"highest_power_factor_over_relaxation_time_1e10_W_per_m_K2_s": {"600 K": 9.4, "900 K": 19}, "doping_at_that_power_factor_per_cm3": {"600 K": 7e+19, "900 K": 3e+20}, "seebeck_coefficient_at_that_power_factor_microvolt_per_K": {"600 K": -128, "900 K": -101}}, "gap_of_these_bands_eV": 0.11}, "ground_state": {"method": "r²SCAN+rVV10", "program": "dft", "energy_above_hull_meV_per_atom": 0, "magnetic_order": "none"}, "notes_on_the_results": {"notes": ["The bands are r²SCAN's, corrected by a fit to HSE06's own levels at 42 k-points. Near the edges the fit misses a point that is left out of it by about 8 meV, on average.", "The bands have a gap of 0.11 eV, against a gap of 0.07 eV in r²SCAN with spin–orbit coupling. A narrow gap or an overlap can change much with the method, and these results with it.", "Within 0.3 eV of their bottom, the conduction bands have minima at the zone-boundary point k = (0, 1, 0) (one valley). Here k is in the reciprocal axes of the conventional cell. Valleys with a barrier of under 15 meV between them count as one. Where two bands cross, the interpolation can make the crossing look like a valley.", "The sums count the calculated bands' states within 1.2 eV of the band edges, with BoltzTraP2's limit on the Fermi function's argument (fd._FD_XMAX) set to 60. For the second set, our script finds the mean squared velocity at each energy in bins of 0.005 meV, on up to eight randomly shifted k-meshes.", "BoltzTraP2 interpolated the bands from 328 k-points that symmetry leaves distinct, and misses further points near the edges by about 1 meV. The crystal's lattice planes lie up to 9.5 Å apart, so each k-point near a band edge was put on a line of 16 across the zone, at right angles to those planes. As a check, the sums were repeated with lines of half as many, and with a Fourier series that is smoother from one line to the next, and on a coarser mesh of the interpolated bands, each time with other random shifts. That changes the given tables of Seebeck coefficients and conductivities by 3% or less, with a coefficient's size taken as at least 86 μV/K and at most 500. Any that it changes by over 5%, or doesn't give, is null, as is an axis's coefficient wherever its conductivity is. So is any mass or power factor that rests on one, or itself changes by over 10%, or whose best doping isn't settled.", "The undoped crystal's own electrons and holes change the coefficient by 10 μV/K or more up to 10¹⁸ per cm³ at 300 K, up to 10¹⁹ at 600 K and up to 10¹⁹ at 900 K, and the second set's often at heavier doping and lower temperature too. Those values hang on the gap, and on giving electrons and holes the same relaxation time.", "The undoped values hang on the gap, and the coefficient above all on the assumption that electrons and holes have the same relaxation time. At 900 K the two sets disagree even in its sign, so the bands alone don't settle it.", "A Seebeck coefficient is also null where the Fermi level would lie over 0.5 eV beyond the gap, which wasn't calculated.", "The highest power factor is sought among the dopings of 10¹⁷ to 10²¹ per cm³ that give the coefficient the carriers' own sign, and leave the Fermi level within 0.5 eV of the gap. At 600 and 900 K its coefficient is under 100 μV/K in size, so the carriers' own conduction of heat would leave a poor thermoelectric."]}, "run_times": {"this_property": ["r²SCAN single point, 2 runs (10 atoms): 16 s (36 k-points) and 23 s (144 k-points) on 4 vCPUs (AMD EPYC).", "r²SCAN single point with band energies (10 atoms, 80 k-points, bands at 102 k-points): 21 s on 16 vCPUs (AMD EPYC).", "r²SCAN single point with band energies, 2 runs (10 atoms, 80 k-points): 23 s (bands at 18 k-points) and 25 s (bands at 14 k-points) on 4 vCPUs (AMD EPYC).", "r²SCAN+SOC single point with band energies, 6 runs (10 atoms, 48 k-points): from 19 s (bands at 12 k-points) to 63 s (bands at 68 k-points) on 16 vCPUs, summing to 3.5 min.", "Gaussian-process model of a hybrid's correction to the bands, 3 runs: 1 s each on 4 vCPUs (AMD EPYC), summing to 3 s.", "HSE06+SOC single point with band energies, 4 runs (10 atoms, 36 k-points, light settings): from 2.4 min (bands at 9 k-points) to 4.3 min (bands at 6 k-points) on 32 vCPUs, summing to 12 min.", "r²SCAN+SOC single point with band energies, 2 runs (10 atoms, 48 k-points, bands at 90 k-points): 60 to 74 s each on 16 vCPUs (Intel Xeon).", "BoltzTraP2, band interpolation and Boltzmann transport, 4 runs (10 atoms, 14 bands): from 20 s to 38 s (both of those: 328 irreducible k-points) on 4 vCPUs (Intel Xeon), summing to 1.7 min.", "BoltzTraP2, band interpolation and search for valleys (10 atoms, 14 bands, 154 irreducible k-points): 6 s on 4 vCPUs (Intel Xeon).", "Together these used 8.1 vCPU-hours."]}}